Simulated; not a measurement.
{"formula": "TiOCl", "space_group": "Pmmn", "property": "relaxed structure and ground state", "method": {"name": "LAK", "program": "VASP 6.6.1", "in_general": "The crystal is relaxed with density functional theory in VASP, a plane-wave PAW code, using LAK, a meta-GGA functional, with spin. DFT starts from a learned potential's guess (PET-MAD or PET-OMat) where that lies near the starting structure, and from the starting structure too where the guess goes far. A few collinear magnetic orders are tried wherever a moment survives, and the relaxation keeps the starting symmetry unless such an order lowers it. All this is at 0 K, for perfectly ordered crystals, without zero-point energy, spin–orbit coupling, a Hubbard U or long-range dispersion forces. VASP gives the energies, forces and stresses, and our own optimiser moves the atoms and the cell, with the stress corrected for the finite cutoff."}, "structure": {"origin_choice": 2, "cell": {"a": 3.455, "b": 3.776, "c": 8.018}, "sites": [["Ti", "2a", 0.25, 0.25, 0.1216], ["O", "2b", 0.25, 0.75, 0.0556], ["Cl", "2b", 0.25, 0.75, 0.6663]], "relaxed_in": "LAK", "starting_structure": "a measured one from the Crystallography Open Database", "before_relaxation": {"space_group": "Pmmn", "origin_choice": 2, "cell": {"a": 3.361, "b": 3.786, "c": 8.045}, "sites": [["Ti", "2a", 0.25, 0.25, 0.1193], ["O", "2b", 0.25, 0.75, 0.0554], ["Cl", "2b", 0.25, 0.75, 0.668]]}}, "values": {"volume_Å3_per_atom": 17.43, "density_g_per_cm3": 3.15, "formation_energy_eV_per_atom": -2.695, "band_gap_eV": 0.7, "least_direct_gap_eV": 0.81, "magnetic_order": "antiferromagnetic", "net_spin_moment_μB_per_formula_unit": 0.0, "largest_atomic_spin_moment_μB": 0.67}, "measured": ["Measured at an unlisted temperature: a = 3.361 Å, b = 3.786 Å and c = 8.045 Å (Zhurnal Neorganicheskoi Khimii 35, 1945, 1990; COD 1534961). The relaxed volume is 2.2% larger. In the measured cell, the relaxed fractional coordinates put every atom within 0.02 Å of its measured place."], "notes_on_the_results": {"notes": ["Relaxed TiOCl: space group Pmmn, 6 atoms in the primitive cell, 17.43 Å³ per atom, 3.15 g/cm³", "Neighbours: Ti has 4 O (2 at 1.96 and 2 at 2.24 Å, the nearest two 149° apart) and 2 Cl at 2.42 Å [TiO₄Cl₂ octahedron, uneven bonds, angles 80 to 101°]. O has 4 Ti (2 at 1.96 and 2 at 2.24 Å, the nearest two 149° apart). Cl has 2 Ti at 2.42 Å (91° apart). The shortest Ti–Ti distance is 3.22 Å.", "The strongest bonds, judged by their lengths, form layers, and the shortest contact between those is Cl–Cl at 3.70 Å.", "DFT ends in this structure both from the starting structure and from a learned potential's guess.", "Formation energy: −2.695 eV per atom, from ω-Ti (space group P6/mmm, ferrimagnetic in LAK, unlike the real metal; LAK puts this form 16 meV per atom lower than hcp Ti), O₂ molecules and Cl₂ molecules.", "Magnetism: antiferromagnetic, with no net moment. Spins are opposed in half of the Ti–Ti pairs at 3.22 Å and in all at 3.45 Å. The spins form alternating (110) layers, 2.5 Å apart. The pairs that O bridges at over 140° are Ti–O–Ti at 3.78 Å (149°), all opposed. The moments within atomic spheres, whose radii are about 0.4 of each atom's shortest bond and so grow with it, are Ti ±0.67 μB.", "This is the lowest state found from ten collinear starts. On the structure relaxed from parallel spins, rougher runs with fewer k-points give the states these energies in meV per Ti, by the share of Ti–Ti pairs that are opposed: this order (half at 3.21 Å, all at 3.77 Å and half at 6.55 Å), −8.9; half at 3.21 Å, none at 3.77 Å and half at 6.55 Å, −6.0; half at 3.21 Å, half at 3.77 Å and half at 6.55 Å, −5.0; 1/4 at 3.21 Å, half at 3.77 Å and 3/4 at 6.55 Å, −3.9; parallel, 0. With each relaxed and with the full k-points, this state lies 9.2 meV per Ti below parallel spins. The list leaves out further states, from −1.1 up.", "Band gap (LAK): 0.70 eV, indirect. The least direct gap is 0.81 eV. That is in the zone of the magnetic cell, which is twice as large as the crystal's primitive cell and folds its bands."]}, "run_times": {"this_calculation": ["VASP, LAK single point, 15 runs: from 67 s (6 atoms, 80 k-points, light settings) to 8.4 min (12 atoms, 40 k-points, spin-polarised, light settings) on 4 vCPUs (AMD EPYC), summing to 68 min.", "VASP, LAK single point, 2 runs (24 atoms, spin-polarised, light settings): 9.1 min (24 k-points) and 9.8 min (32 k-points) on 16 vCPUs.", "The learned potential PET-OMat, finite-difference Hessian to precondition DFT's relaxation, 7 runs: from 9 s (6 atoms) to 13 s (12 atoms) on 4 vCPUs (Intel Xeon), summing to 74 s.", "VASP, LAK relaxation, 6 runs (spin-polarised): from 2.2 min (6 atoms, 100 k-points, 3 steps) to 42 min (6 atoms, 210 k-points, 14 steps) on 16 vCPUs, summing to 76 min.", "VASP, LAK relaxation (6 atoms, 48 k-points, spin-polarised, 6 steps): 7.7 min on 4 vCPUs (AMD EPYC).", "VASP, LAK single point with band energies (12 atoms, 108 k-points, bands at 232 k-points, spin-polarised): 18 min on 16 vCPUs (Intel Xeon).", "Together these used 35 vCPU-hours."]}}